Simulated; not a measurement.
{"formula": "C10H15Br2N3Zn", "space_group": "P-1", "property": "band gap under pressure", "method": {"name": "r²SCAN+rVV10, from cells of slightly less and more volume with the shape and atoms relaxed, at 0 K", "program": "dft", "known_error": "In our tests of r²SCAN on nine mostly stiff crystals without moments, the gap's dE/d ln V was on average 1.0 eV from the measured one and its dE/dP 7 meV per GPa, though a soft crystal's error per GPa can be many times that."}, "notes": ["Its molecules, chains or layers are only weakly bound to one another, so the modulus, and any slope per GPa, is rough.", "The remaining notes are on the crystal's structure and ground state.", "In a crystal of molecules, the gap in r²SCAN+rVV10 was typically 35 to 45% narrower than by G₀W₀ in our tests."], "structure": {"cell": {"a": 8.347, "b": 8.317, "c": 11.05, "alpha": 112.17, "beta": 95.7, "gamma": 107.7}, "sites": [["N", "2i", 0.1229, 0.1625, 0.3718], ["N", "2i", 0.2025, 0.0046, 0.7868], ["N", "2i", 0.2172, 0.313, 0.9843], ["H", "2i", 0.0689, 0.303, 0.2604], ["H", "2i", 0.0782, 0.4177, 0.4342], ["H", "2i", 0.0901, 0.1447, 0.454], ["H", "2i", 0.0998, 0.495, 0.077], ["H", "2i", 0.1904, 0.8316, 0.5897], ["H", "2i", 0.23, 0.7421, 0.7085], ["H", "2i", 0.3519, 0.3957, 0.4882], ["H", "2i", 0.3497, 0.2696, 0.3178], ["H", "2i", 0.3479, 0.6973, 0.275], ["H", "2i", 0.3557, 0.1139, 0.529], ["H", "2i", 0.374, 0.0079, 0.3616], ["H", "2i", 0.385, 0.6693, 0.9027], ["H", "2i", 0.3843, 0.3844, 0.7149], ["H", "2i", 0.4444, 0.0364, 0.8843], ["H", "2i", 0.4588, 0.782, 0.5193], ["Zn", "2i", 0.01, 0.1154, 0.8012], ["C", "2i", 0.0357, 0.2807, 0.3476], ["C", "2i", 0.1594, 0.8196, 0.6809], ["C", "2i", 0.2164, 0.4639, 0.0844], ["C", "2i", 0.3125, 0.2545, 0.4062], ["C", "2i", 0.3403, 0.0895, 0.8807], ["C", "2i", 0.357, 0.2658, 0.991], ["C", "2i", 0.3564, 0.5766, 0.196], ["C", "2i", 0.401, 0.1417, 0.4467], ["C", "2i", 0.5021, 0.5301, 0.2018], ["C", "2i", 0.5031, 0.3712, 0.0974], ["Br", "2i", 0.0248, 0.3121, 0.683], ["Br", "2i", 0.2104, 0.8929, 0.0731]], "relaxed_in": "r²SCAN+rVV10", "starting_structure": "a measured one from the Crystallography Open Database"}, "values": {"gap_slope_with_pressure_meV_per_GPa": -134, "gap_slope_with_log_volume_eV": 1.4, "least_direct_gap_slope_with_log_volume_eV": 1.41, "hydrostatic_bulk_modulus_GPa": 10.5}, "ground_state": {"method": "r²SCAN+rVV10", "program": "dft", "energy_above_hull_meV_per_atom": 160, "band_gap_eV": 2.53, "magnetic_order": "none"}, "notes_on_the_results": {"notes": ["With 2% less and more volume (steps of 0.02 in ln V), and the shape and atoms relaxed, the pressure changes by +0.23 and −0.19 GPa, which is a bulk modulus of 10.5 GPa. Each 1% of volume changes a by 0.22%, b by 0.52% and c by 0.28%, and the angles too.", "The r²SCAN+rVV10 gap changes by −29 meV when squeezed and by +27 meV when stretched, so dE/d ln V is 1.40 eV and dE/dP is −133.5 meV per GPa.", "The least direct gap changes by −29 meV when squeezed and by +27 meV when stretched, so its dE/d ln V is 1.41 eV and its dE/dP is −134.2 meV per GPa.", "The remaining notes are on the crystal's structure and ground state.", "Its volume ends 7% smaller than in the measured structure from which it began. The calculation leaves out thermal and zero-point expansion."]}, "run_times": {"this_property": ["r²SCAN+rVV10 relaxation in a fixed cell, 11 runs (62 atoms, 75 k-points): from 30 s (4 steps) to 4.8 min (9 steps) on 16 vCPUs, summing to 22 min.", "r²SCAN+rVV10 single point with band energies, 3 runs (62 atoms, 18 k-points, bands at 68 k-points): 27 to 53 s each on 16 vCPUs (Intel Xeon), summing to 2.1 min.", "Together these used 6.4 vCPU-hours."]}}